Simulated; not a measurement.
{"formula": "Ce3Sn5", "space_group": "Cmcm", "property": "Bader charges", "method": {"name": "r²SCAN, with Bader's analysis of the density", "program": "our DFT code", "known_error": "In our tests on over 100 crystals, our DFT code's and VASP's mean charges of an element differed by 0.01 e in the median, and by about 0.3 e at most, in perchlorates, where our DFT code's match a calculation with all the electrons."}, "notes": ["Sites are numbered by element in the order of the structure's list, and are given only where an element's atoms differ by 0.05 e or more.", "A Bader charge is not an oxidation state: in a salt it's usually smaller, and in an alloy it also counts how the atoms share the space.", "Our own script averages the atoms' charges, and gives any maximum of the density on a bond between two like atoms of a non-metal or metalloid to those atoms.", "Electrons between the atoms, as in an electride, count as an atom's unless the density has a maximum there.", "The values leave out spin–orbit coupling.", "The remaining notes are on the crystal's structure and ground state.", "r²SCAN leaves the 4f electron of trivalent Ce at the Fermi level, which can make an insulator a metal. A partly filled 4f shell has several states in r²SCAN, and a calculation can end in one that is up to 0.1 eV per atom above the lowest.", "r²SCAN can give a metal moments that are too large, or that the real one lacks, and can choose the wrong order."], "caution": "The crystal's structure or ground state is in some doubt; see the notes after the results.", "structure": {"cell": {"a": 10.355, "b": 8.305, "c": 10.537}, "sites": [["Ce", "4c", 0, 0.1357, 0.25], ["Ce", "8e", 0.2971, 0, 0], ["Sn", "4c", 0, 0.5249, 0.25], ["Sn", "8f", 0, 0.1821, 0.5476], ["Sn", "8g", 0.21, 0.7833, 0.25]], "relaxed_in": "r²SCAN", "starting_structure": "a calculated one from the Materials Project"}, "values": {"mean_charges_e": {"Ce": 1.31, "Sn": -0.79}, "charges_of_unlike_sites_e": {"Ce1": 1.27, "Ce2": 1.33, "Sn1": -0.73, "Sn2": -0.79, "Sn3": -0.82}, "mean_basin_volumes_Å3": {"Ce": 23.8, "Sn": 31.0}}, "ground_state": {"method": "r²SCAN", "program": "our DFT code", "energy_above_hull_meV_per_atom": 6, "magnetic_order": "ferromagnetic", "kind_of_order_is_decided_in_this_method": false}, "notes_on_the_results": {"notes": ["The remaining notes are on the crystal's structure and ground state.", "The magnetic order is undecided, since the lowest states are too close to rank with confidence."]}, "run_times": {"this_property": ["Our DFT code, r²SCAN single point with Bader charges (16 atoms, 192 k-points, spin-polarised): 4.2 min on 16 vCPUs (AMD EPYC)."]}}